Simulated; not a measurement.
{"material": "P6₃/mmc Hf₂S(0001) on Fm-3m ScAs(100)", "family": "joints between two conductors", "design": {"substrate": "ScAs", "film": "Hf2S", "fit": 1}, "method": "One abrupt interface between two stoichiometric slabs in vacuum, at 0 K, with the film strained to the substrate. Indices are on the axes of each space group's standard setting. Each crystal was relaxed beforehand in r²SCAN+rVV10 in VASP. The learned potential PET-MAD ranked its faces and endings, and with D3 chose the arrangement, and but for magnetic metals and some other magnets set the film's thinning and inner displacements and each slab's far face, which DFT holds as they are. r²SCAN+rVV10 in our DFT code (PAW, 480 eV, dipole correction) relaxed up to 6 Å on each side of the interface, and the same atoms of each slab alone, for up to three pairs of endings. The values are those of the pair with the highest work of separation less the cost of its two cuts, which is the potential's less what the bare slabs gain in DFT.", "check_against_measurements": {"summary": "The works were compared with published values for 30 pairs. The 6 pairs of solid elements, whose values rest on estimated surface energies, were 0.27 J/m² off (root mean square), but the 24 of a metal on a carbide, nitride or boride, mostly measured as liquid drops and then raised by 28% (the median by which the solid metals' calculated surface energies exceed their liquids' measured surface tensions), were 1.3 J/m² too high on average, and their differences hardly beat predicting none (1.15 against 1.26 J/m²). The work functions of 41 faces, nearly all of elements, were 0.31 eV off, and 0.11 eV too low on average. Works between other compounds, and the distance, are unchecked. About a fifth of the library was added after this comparison: most of its magnets, ordered alloys and semimetals, every crystal of over 24 atoms, and those with Pr, Nd or a noble gas.", "properties": {"work of separation": {"bar": "missed, with an error in a change of 1.18 J/m², against a bar of 0.45 and 1.44 for predicting no change", "least_change_taken_as_resolved": "1.45 J/m²"}, "contact potential": {"bar": "missed, with an error in a change of 0.41 eV, against a bar of 0.30 and 0.82 for predicting no change", "least_change_taken_as_resolved": "0.45 eV"}}}, "warnings": ["Nothing tests how far the two crystals would react in time, or whether this interface could be grown. Other faces, endings or oxygen contents can give very different values."], "caution": "Some of these results are doubtful; see the notes after them.", "substrate": {"formula": "ScAs", "space_group": "Fm-3m", "lattice_lengths_A": [5.47, 5.47, 5.47], "face": "(100)", "cells_in_the_ending": 1, "outer_planes_before_relaxing": "ScAs, ScAs at 2.7 Å", "on_the_relaxed_bare_face": "each element's outermost atom lies at a depth of 0.0 Å for As and 0.2 Å for Sc", "bare_work_function_eV": 4.35}, "film": {"formula": "Hf2S", "space_group": "P6_3/mmc", "lattice_lengths_A": [3.366, 3.366, 11.71], "face": "(0001)", "cells_in_the_ending": 1, "outer_planes_before_relaxing": "Hf, Hf at 2.3 Å", "on_the_relaxed_bare_face": "each element's outermost atom lies at a depth of 0.0 Å for Hf and 4.1 Å for S", "note": "The lattice lengths are the unstrained crystal's, and the bare levels the strained film's.", "bare_work_function_eV": 4.46}, "fit": "15 cells of Hf₂S(0001) on 10 of ScAs(100), with [25-70] along [01-2], in 149.6 Å² and 190 atoms; the film is strained by +2.8% and −1.1% in the plane and −0.6% along its normal", "values": {"work_of_separation_J_per_m2": 2.61, "shortest_distance_across_A": 2.65, "contact_potential_eV": 0.11}, "standard_errors": {}, "definitions": {"work_of_separation_J_per_m2": "The energy to part the interface into two relaxed slabs, with the film still strained.", "shortest_distance_across_A": "The shortest distance between an atom of the substrate and one of the film.", "contact_potential_eV": "The film's work function less the substrate's, on the bare faces that join."}, "search": ["the learned potential PET-MAD, with D3's dispersion, relaxed 32 placings of 2 pairs of endings, and has a work of separation of 2.68 J/m² for this one", "ScAs ends, before relaxing and in one cell of its face, in ScAs, ScAs at 2.7 Å", "Hf₂S ends, before relaxing and in one cell of its face, in Hf, Hf at 2.3 Å"], "other_endings": [], "bonding": "shortest distance across 2.65 Å (Hf–As, the film's atom first); contacts within 1.17 times their covalent radii and 0.7 Å of both atoms' shortest: Hf–As 15.4 per nm² at 2.65–3.30 Å, Hf–Sc 10.7 per nm² at 3.05–3.43 Å", "structure": {"cell_A": [[3.868, 11.604, 0.0], [-11.604, 3.868, 0.0], [0.0, 0.0, 38.4]], "symbols": "Sc As Sc As Sc As Sc As Sc As Sc As Sc As Sc As Sc As Sc As Sc As Sc As Sc As Sc As Sc As Sc As Sc As Sc As Sc As Sc As Sc As Sc As Sc As Sc As Sc As Sc As Sc As Sc As Sc As Sc As Sc As Sc As Sc As Sc As Sc As Sc As Sc As Sc As Sc As Sc As Sc As Sc As Sc As Sc As Sc As Sc As Sc As Sc As Sc As Sc As S Hf Hf S Hf Hf S Hf Hf S Hf Hf S Hf Hf S Hf Hf S Hf Hf S Hf Hf S Hf Hf S Hf Hf S Hf Hf S Hf Hf S Hf Hf S Hf Hf S Hf Hf S Hf Hf S Hf Hf S Hf Hf S Hf Hf S Hf Hf S Hf Hf S Hf Hf S Hf Hf S Hf Hf S Hf Hf S Hf Hf S Hf Hf S Hf Hf S Hf Hf S Hf Hf", "substrate_atoms": 100, "positions_from_the_learned_potential_A": [[-7.74, 3.87, 7.73], [-5.8, 5.8, 7.55], [-5.8, 5.8, 10.35], [-7.74, 3.87, 10.37], [-7.74, 3.87, 13.09], [-5.8, 5.8, 13.09], [-5.78, 5.79, 15.75], [-7.74, 3.84, 15.75], [-7.74, 3.98, 18.34], [-5.75, 5.76, 18.42], [-7.74, 7.74, 7.73], [-5.8, 9.67, 7.55], [-5.8, 9.67, 10.35], [-7.74, 7.74, 10.37], [-7.74, 7.74, 13.09], [-5.8, 9.67, 13.09], [-5.8, 9.67, 15.79], [-7.72, 7.76, 15.75], [-7.69, 7.61, 18.32], [-5.85, 9.6, 18.97], [-7.74, 11.61, 7.73], [-5.8, 13.54, 7.55], [-5.8, 13.54, 10.35], [-7.74, 11.61, 10.37], [-7.74, 11.6, 13.09], [-5.8, 13.54, 13.09], [-5.81, 13.54, 15.81], [-7.73, 11.61, 15.84], [-7.66, 11.64, 18.46], [-5.78, 13.62, 18.91], [-3.87, 3.87, 7.73], [-1.93, 5.8, 7.55], [-1.93, 5.8, 10.35], [-3.87, 3.87, 10.37], [-3.87, 3.87, 13.09], [-1.93, 5.8, 13.09], [-1.89, 5.81, 15.82], [-3.85, 3.85, 15.78], [-3.83, 3.91, 18.37], [-1.71, 5.87, 18.82], [-3.87, 7.74, 7.73], [-1.93, 9.67, 7.55], [-1.93, 9.67, 10.35], [-3.87, 7.74, 10.37], [-3.87, 7.74, 13.09], [-1.93, 9.67, 13.09], [-1.95, 9.66, 15.81], [-3.84, 7.74, 15.77], [-3.82, 7.59, 18.35], [-2.07, 9.6, 18.91], [-3.87, 11.61, 7.73], [-5.8, 1.94, 7.55], [-5.8, 1.94, 10.35], [-3.87, 11.61, 10.37], [-3.87, 11.6, 13.09], [-5.8, 1.93, 13.09], [-1.96, 13.53, 15.81], [-3.89, 11.6, 15.82], [-3.97, 11.59, 18.42], [-2.07, 13.54, 18.88], [-0.0, 0.0, 7.73], [-9.67, 5.8, 7.55], [-9.67, 5.8, 10.35], [-0.0, 0.0, 10.37], [0.0, 0.0, 13.09], [-9.67, 5.8, 13.09], [-9.68, 5.8, 15.74], [3.85, 11.6, 15.79], [-0.02, 0.15, 18.39], [-9.68, 5.82, 18.39], [-0.0, 3.87, 7.73], [-9.67, 9.67, 7.55], [1.93, 5.8, 10.35], [-0.0, 3.87, 10.37], [-0.0, 3.87, 13.09], [1.93, 5.8, 13.09], [-9.64, 9.68, 15.8], [-0.0, 3.88, 15.77], [0.01, 3.79, 18.35], [-9.55, 9.69, 18.94], [-0.0, 7.74, 7.73], [1.94, 9.67, 7.55], [1.93, 9.67, 10.35], [-0.0, 7.74, 10.37], [-0.0, 7.74, 13.09], [1.93, 9.67, 13.09], [1.95, 9.69, 15.82], [0.03, 7.75, 15.8], [0.18, 7.79, 18.38], [2.03, 9.76, 18.89], [-0.0, 11.61, 7.73], [-1.93, 1.94, 7.55], [-1.93, 1.94, 10.35], [-0.0, 11.61, 10.37], [0.0, 11.6, 13.09], [-1.93, 1.93, 13.09], [-1.97, 1.92, 15.82], [-0.03, 11.59, 15.8], [-0.21, 11.58, 18.39], [-2.12, 1.86, 18.73], [-9.31, 9.88, 30.85], [-7.7, 8.75, 29.33], [-9.45, 7.88, 26.93], [-9.38, 9.84, 25.14], [-9.54, 7.9, 23.36], [-7.78, 8.9, 21.05], [-5.96, 9.62, 30.85], [-4.35, 8.49, 29.33], [-6.1, 7.62, 26.93], [-6.04, 9.6, 25.13], [-6.13, 7.65, 23.37], [-4.3, 8.7, 21.11], [-2.61, 9.36, 30.85], [-1.0, 8.23, 29.33], [-2.75, 7.36, 26.93], [-2.66, 9.34, 25.17], [-2.79, 7.38, 23.48], [-1.15, 8.15, 21.11], [0.49, 3.17, 30.85], [-9.51, 5.91, 29.33], [0.35, 1.17, 26.93], [0.4, 3.12, 25.14], [-11.24, 4.95, 23.36], [-9.4, 5.98, 21.01], [-7.77, 6.78, 30.85], [-6.16, 5.65, 29.33], [-7.9, 4.78, 26.93], [-7.87, 6.77, 25.12], [-7.92, 4.76, 23.41], [-6.23, 5.68, 21.04], [-4.41, 6.53, 30.85], [-2.8, 5.4, 29.33], [-4.55, 4.53, 26.93], [-4.54, 6.5, 25.16], [-4.63, 4.51, 23.44], [-3.03, 5.49, 21.14], [-1.06, 6.27, 30.85], [0.55, 5.14, 29.33], [-1.2, 4.27, 26.93], [-1.17, 6.24, 25.2], [-1.29, 4.32, 23.45], [0.32, 5.29, 21.06], [2.55, 11.94, 30.85], [-7.45, 14.68, 29.33], [2.41, 9.94, 26.93], [2.51, 11.9, 25.18], [2.42, 9.89, 23.48], [-7.42, 14.21, 21.1], [-9.57, 3.95, 30.85], [-7.96, 2.82, 29.33], [-5.84, 13.55, 26.93], [-9.65, 3.91, 25.17], [-5.78, 13.52, 23.47], [-3.95, 14.2, 21.07], [-6.22, 3.69, 30.85], [-4.61, 2.56, 29.33], [-2.49, 13.29, 26.93], [-6.31, 3.65, 25.19], [-2.42, 13.29, 23.46], [-4.34, 2.43, 21.09], [-2.87, 3.43, 30.85], [-1.26, 2.3, 29.33], [-3.0, 1.43, 26.93], [-2.96, 3.4, 25.19], [-2.93, 1.44, 23.48], [-1.11, 2.46, 21.14], [-7.51, 12.71, 30.85], [-5.9, 11.58, 29.33], [-7.65, 10.72, 26.93], [-7.56, 12.66, 25.18], [-7.65, 10.77, 23.38], [-5.74, 11.6, 21.08], [-4.16, 12.46, 30.85], [-2.55, 11.33, 29.33], [-4.29, 10.46, 26.93], [-4.2, 12.42, 25.19], [-4.22, 10.49, 23.44], [-2.3, 11.45, 21.07], [-0.8, 12.2, 30.85], [0.81, 11.07, 29.33], [-0.94, 10.2, 26.93], [-0.85, 12.14, 25.17], [-0.86, 10.18, 23.39], [1.21, 11.25, 21.11], [0.74, 9.1, 30.85], [2.35, 7.97, 29.33], [0.61, 7.1, 26.93], [0.66, 9.07, 25.19], [0.55, 7.1, 23.49], [2.08, 7.96, 21.08]], "relaxed_positions_A": [[-7.74, 3.87, 7.73], [-5.8, 5.8, 7.55], [-5.8, 5.8, 10.35], [-7.74, 3.87, 10.37], [-7.74, 3.87, 13.09], [-5.8, 5.8, 13.09], [-5.79, 5.79, 15.76], [-7.75, 3.85, 15.77], [-7.76, 3.99, 18.36], [-5.78, 5.75, 18.44], [-7.74, 7.74, 7.73], [-5.8, 9.67, 7.55], [-5.8, 9.67, 10.35], [-7.74, 7.74, 10.37], [-7.74, 7.74, 13.09], [-5.8, 9.67, 13.09], [-5.8, 9.66, 15.79], [-7.73, 7.75, 15.77], [-7.7, 7.62, 18.35], [-5.84, 9.62, 19.03], [-7.74, 11.61, 7.73], [-5.8, 13.54, 7.55], [-5.8, 13.54, 10.35], [-7.74, 11.61, 10.37], [-7.74, 11.6, 13.09], [-5.8, 13.54, 13.09], [-5.81, 13.55, 15.79], [-7.73, 11.61, 15.86], [-7.68, 11.66, 18.49], [-5.8, 13.64, 18.97], [-3.87, 3.87, 7.73], [-1.93, 5.8, 7.55], [-1.93, 5.8, 10.35], [-3.87, 3.87, 10.37], [-3.87, 3.87, 13.09], [-1.93, 5.8, 13.09], [-1.9, 5.8, 15.81], [-3.86, 3.86, 15.8], [-3.83, 3.93, 18.41], [-1.72, 5.86, 18.8], [-3.87, 7.74, 7.73], [-1.93, 9.67, 7.55], [-1.93, 9.67, 10.35], [-3.87, 7.74, 10.37], [-3.87, 7.74, 13.09], [-1.93, 9.67, 13.09], [-1.94, 9.66, 15.8], [-3.85, 7.73, 15.81], [-3.83, 7.58, 18.41], [-2.05, 9.62, 18.97], [-3.87, 11.61, 7.73], [-5.8, 1.94, 7.55], [-5.8, 1.94, 10.35], [-3.87, 11.61, 10.37], [-3.87, 11.6, 13.09], [-5.8, 1.93, 13.09], [-1.96, 13.55, 15.79], [-3.89, 11.6, 15.85], [-3.97, 11.59, 18.47], [-2.09, 13.56, 18.94], [-0.0, 0.0, 7.73], [-9.67, 5.8, 7.55], [-9.67, 5.8, 10.35], [-0.0, 0.0, 10.37], [0.0, 0.0, 13.09], [-9.67, 5.8, 13.09], [-9.68, 5.81, 15.75], [3.85, 11.6, 15.8], [-0.04, 0.16, 18.39], [-9.68, 5.82, 18.44], [-0.0, 3.87, 7.73], [-9.67, 9.67, 7.55], [1.93, 5.8, 10.35], [-0.0, 3.87, 10.37], [0.0, 3.87, 13.09], [1.93, 5.8, 13.09], [-9.65, 9.67, 15.79], [0.0, 3.88, 15.79], [0.0, 3.8, 18.38], [-9.53, 9.69, 19.0], [-0.0, 7.74, 7.73], [1.94, 9.67, 7.55], [1.93, 9.67, 10.35], [-0.0, 7.74, 10.37], [0.0, 7.74, 13.09], [1.93, 9.67, 13.09], [1.94, 9.69, 15.8], [0.03, 7.75, 15.83], [0.18, 7.77, 18.43], [2.01, 9.79, 18.99], [-0.0, 11.61, 7.73], [-1.93, 1.94, 7.55], [-1.93, 1.94, 10.35], [-0.0, 11.61, 10.37], [0.0, 11.6, 13.09], [-1.93, 1.93, 13.09], [-1.97, 1.93, 15.81], [-0.04, 11.6, 15.83], [-0.17, 11.62, 18.43], [-2.09, 1.89, 18.69], [-9.3, 9.93, 30.93], [-7.69, 8.8, 29.41], [-9.43, 7.93, 27.01], [-9.36, 9.89, 25.27], [-9.49, 7.96, 23.5], [-7.73, 8.9, 21.15], [-5.94, 9.67, 30.93], [-4.33, 8.54, 29.41], [-6.08, 7.67, 27.01], [-6.01, 9.66, 25.25], [-6.11, 7.72, 23.51], [-4.31, 8.7, 21.2], [-2.59, 9.41, 30.93], [-0.98, 8.28, 29.41], [-2.73, 7.41, 27.01], [-2.66, 9.38, 25.27], [-2.77, 7.41, 23.53], [-1.05, 8.28, 21.23], [0.5, 3.23, 30.93], [-9.49, 5.96, 29.41], [0.37, 1.23, 27.01], [0.42, 3.16, 25.24], [-11.27, 5.03, 23.41], [-9.52, 6.2, 21.05], [-7.75, 6.84, 30.93], [-6.14, 5.71, 29.41], [-7.89, 4.84, 27.01], [-7.84, 6.79, 25.22], [-7.9, 4.81, 23.38], [-6.05, 5.92, 21.09], [-4.4, 6.58, 30.93], [-2.79, 5.45, 29.41], [-4.53, 4.58, 27.01], [-4.5, 6.55, 25.26], [-4.58, 4.57, 23.52], [-2.89, 5.44, 21.2], [-1.04, 6.32, 30.93], [0.57, 5.19, 29.41], [-1.18, 4.32, 27.01], [-1.14, 6.29, 25.3], [-1.22, 4.36, 23.57], [0.41, 5.26, 21.16], [2.57, 11.99, 30.93], [-7.43, 14.73, 29.41], [2.43, 9.99, 27.01], [2.52, 11.95, 25.27], [2.44, 9.93, 23.56], [-7.41, 14.29, 21.17], [-9.55, 4.0, 30.93], [-7.94, 2.87, 29.41], [-5.82, 13.6, 27.01], [-9.62, 3.99, 25.23], [-5.78, 13.56, 23.56], [-3.99, 14.1, 21.14], [-6.2, 3.74, 30.93], [-4.59, 2.61, 29.41], [-2.47, 13.35, 27.01], [-6.3, 3.73, 25.26], [-2.42, 13.33, 23.56], [-4.43, 2.5, 21.19], [-2.85, 3.48, 30.93], [-1.24, 2.35, 29.41], [-2.99, 1.48, 27.01], [-2.94, 3.46, 25.29], [-2.95, 1.49, 23.58], [-1.28, 2.55, 21.19], [-7.49, 12.77, 30.93], [-5.88, 11.64, 29.41], [-7.63, 10.77, 27.01], [-7.55, 12.72, 25.29], [-7.63, 10.8, 23.51], [-5.85, 11.62, 21.17], [-4.14, 12.51, 30.93], [-2.53, 11.38, 29.41], [-4.28, 10.51, 27.01], [-4.19, 12.47, 25.29], [-4.22, 10.56, 23.51], [-2.25, 11.46, 21.15], [-0.79, 12.25, 30.93], [0.82, 11.12, 29.41], [-0.92, 10.25, 27.01], [-0.84, 12.21, 25.29], [-0.87, 10.25, 23.53], [1.06, 11.22, 21.25], [0.76, 9.16, 30.93], [2.37, 8.03, 29.41], [0.62, 7.16, 27.01], [0.69, 9.11, 25.29], [0.59, 7.14, 23.57], [2.19, 7.95, 21.17]], "largest_force_eV_per_A": 0.059}, "notes_on_the_results": {"warnings": ["ScAs has few states at its Fermi level, which its faces, strain or doping can therefore move, and it's calculated without spin–orbit coupling."]}, "run_times": ["structure search with the learned potential PET-MAD and D3 (190 atoms): 244 s on 16 vCPUs (AMD EPYC).", "r²SCAN+rVV10 relaxation of a slab in our DFT code, 3 runs (90 to 190 atoms): 70 to 2,023 s each on 16 vCPUs (AMD EPYC).", "r²SCAN+rVV10 single point of a slab in our DFT code (190 atoms): 952 s on 60 vCPUs (Intel Xeon).", "r²SCAN+rVV10 single point of a slab in our DFT code, 2 runs (90 to 100 atoms): 104 to 258 s each on 16 vCPUs (AMD EPYC)."]}